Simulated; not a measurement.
{"formula": "Nb9VO25", "space_group": "I-4", "property": "infrared spectrum", "method": {"name": "r²SCAN, from the harmonic vibrations at Γ and the Born charges", "program": "dft", "known_error": "In our tests of r²SCAN on 200 measured infrared and Raman lines of 41 crystals, half of the frequencies were within 1.6% and nine in ten within 7%, soft ones worst, but no intensity was compared with a measurement."}, "notes": ["By symmetry, the optical modes are 24A, seen in Raman spectra alone; and 26B + 26E, seen in both Raman and infrared spectra.", "Only a few kinds of bond are examined in naming a mode's motion, so it may also stretch others.", "The lines are at their harmonic, transverse frequencies, and a negative one is imaginary. Stability away from Γ wasn't calculated. Intensities are areas, averaged over directions and for a mole of the formula as it's written. A relative one has the largest as 100, and is null where symmetry forbids the line. Brackets give the direction of the field that is absorbed. Only the main shares of the kinetic energy are given.", "The remaining notes are on the crystal's structure and ground state.", "In our tests on thirteen oxides of pentavalent V, the gap in r²SCAN was from 13% narrower than the measured one to 30% wider, and more often wider."], "caution": "Some of these results are doubtful; see the notes after them.", "structure": {"cell": {"a": 15.79, "c": 3.818}, "sites": [["Nb", "2a", 0, 0, 0], ["Nb", "8g", 0.106, 0.2183, 0.0002], ["Nb", "8g", 0.1161, 0.6752, 0.992], ["V", "2c", 0, 0.5, 0.25], ["O", "2b", 0, 0, 0.5], ["O", "8g", 0.012, 0.7204, 0.9924], ["O", "8g", 0.0515, 0.116, 0.0013], ["O", "8g", 0.055, 0.4271, 0.4894], ["O", "8g", 0.112, 0.2513, 0.4979], ["O", "8g", 0.1473, 0.6584, 0.5012], ["O", "8g", 0.1764, 0.783, 0.0076]], "relaxed_in": "r²SCAN", "starting_structure": "a calculated one from the Materials Project"}, "values": {"infrared_active_lines": 52, "strongest_line_cm-1": null, "as_calculated_for_the_unstable_structure": {"strongest_line_cm-1": 722, "its_intensity_km_per_mol": 19011, "total_intensity_km_per_mol": 86656, "highest_polar_longitudinal_frequency_cm-1": 1004, "lines": [{"frequency_cm-1": -137, "symmetry": "B (∥ c)", "relative_intensity": 12, "raman_active": true, "kinetic_energy": "Nb 80%, O 20%", "motion": "stretches Nb–O"}, {"frequency_cm-1": 69, "symmetry": "E (⊥ c)", "relative_intensity": 4, "raman_active": true, "kinetic_energy": "Nb 87%"}, {"frequency_cm-1": 69, "symmetry": "A", "relative_intensity": null, "raman_active": true, "kinetic_energy": "Nb 86%"}, {"frequency_cm-1": 81, "symmetry": "E (⊥ c)", "relative_intensity": 15, "raman_active": true, "kinetic_energy": "Nb 78%, O 19%"}, {"frequency_cm-1": 84, "symmetry": "B (∥ c)", "relative_intensity": 0, "raman_active": true, "kinetic_energy": "Nb 51%, O 46%"}, {"frequency_cm-1": 92, "symmetry": "B (∥ c)", "relative_intensity": 0, "raman_active": true, "kinetic_energy": "Nb 77%, O 16%"}, {"frequency_cm-1": 104, "symmetry": "A", "relative_intensity": null, "raman_active": true, "kinetic_energy": "Nb 54%, O 46%"}, {"frequency_cm-1": 108, "symmetry": "A", "relative_intensity": null, "raman_active": true, "kinetic_energy": "O 68%, Nb 32%"}, {"frequency_cm-1": 116, "symmetry": "E (⊥ c)", "relative_intensity": 6, "raman_active": true, "kinetic_energy": "Nb 61%, O 38%"}, {"frequency_cm-1": 119, "symmetry": "A", "relative_intensity": null, "raman_active": true, "kinetic_energy": "Nb 87%"}, {"frequency_cm-1": 120, "symmetry": "E (⊥ c)", "relative_intensity": 7, "raman_active": true, "kinetic_energy": "Nb 52%, O 48%"}, {"frequency_cm-1": 124, "symmetry": "B (∥ c)", "relative_intensity": 4, "raman_active": true, "kinetic_energy": "O 40%, Nb 31%, V 28%"}, {"frequency_cm-1": 148, "symmetry": "B (∥ c)", "relative_intensity": 6, "raman_active": true, "kinetic_energy": "Nb 56%, O 42%"}, {"frequency_cm-1": 156, "symmetry": "E (⊥ c)", "relative_intensity": 16, "raman_active": true, "kinetic_energy": "O 83%, Nb 16%"}, {"frequency_cm-1": 158, "symmetry": "A", "relative_intensity": null, "raman_active": true, "kinetic_energy": "O 54%, Nb 46%"}, {"frequency_cm-1": 172, "symmetry": "A", "relative_intensity": null, "raman_active": true, "kinetic_energy": "O 81%, Nb 19%"}, {"frequency_cm-1": 176, "symmetry": "B (∥ c)", "relative_intensity": 0, "raman_active": true, "kinetic_energy": "Nb 71%, O 29%"}, {"frequency_cm-1": 178, "symmetry": "E (⊥ c)", "relative_intensity": 11, "raman_active": true, "kinetic_energy": "O 64%, Nb 21%"}, {"frequency_cm-1": 179, "symmetry": "B (∥ c)", "relative_intensity": 0, "raman_active": true, "kinetic_energy": "O 74%, Nb 26%"}, {"frequency_cm-1": 195, "symmetry": "E (⊥ c)", "relative_intensity": 27, "raman_active": true, "kinetic_energy": "O 60%, Nb 34%"}, {"frequency_cm-1": 208, "symmetry": "E (⊥ c)", "relative_intensity": 3, "raman_active": true, "kinetic_energy": "O 88%"}, {"frequency_cm-1": 209, "symmetry": "B (∥ c)", "relative_intensity": 17, "raman_active": true, "kinetic_energy": "O 79%"}, {"frequency_cm-1": 222, "symmetry": "A", "relative_intensity": null, "raman_active": true, "kinetic_energy": "Nb 64%, O 36%"}, {"frequency_cm-1": 228, "symmetry": "B (∥ c)", "relative_intensity": 17, "raman_active": true, "kinetic_energy": "O 85%"}, {"frequency_cm-1": 230, "symmetry": "A", "relative_intensity": null, "raman_active": true, "kinetic_energy": "O 90%"}, {"frequency_cm-1": 230, "symmetry": "E (⊥ c)", "relative_intensity": 28, "raman_active": true, "kinetic_energy": "O 67%, Nb 32%"}, {"frequency_cm-1": 247, "symmetry": "B (∥ c)", "relative_intensity": 0, "raman_active": true, "kinetic_energy": "O 90%"}, {"frequency_cm-1": 248, "symmetry": "A", "relative_intensity": null, "raman_active": true, "kinetic_energy": "O 93%"}, {"frequency_cm-1": 249, "symmetry": "E (⊥ c)", "relative_intensity": 0, "raman_active": true, "kinetic_energy": "O 82%"}, {"frequency_cm-1": 258, "symmetry": "B (∥ c)", "relative_intensity": 0, "raman_active": true, "kinetic_energy": "O 61%, Nb 39%"}, {"frequency_cm-1": 258, "symmetry": "B (∥ c)", "relative_intensity": 0, "raman_active": true, "kinetic_energy": "O 97%"}, {"frequency_cm-1": 260, "symmetry": "E (⊥ c)", "relative_intensity": 0, "raman_active": true, "kinetic_energy": "O 92%"}, {"frequency_cm-1": 267, "symmetry": "A", "relative_intensity": null, "raman_active": true, "kinetic_energy": "O 92%"}, {"frequency_cm-1": 268, "symmetry": "E (⊥ c)", "relative_intensity": 4, "raman_active": true, "kinetic_energy": "O 86%"}, {"frequency_cm-1": 268, "symmetry": "A", "relative_intensity": null, "raman_active": true, "kinetic_energy": "O 93%"}, {"frequency_cm-1": 277, "symmetry": "E (⊥ c)", "relative_intensity": 7, "raman_active": true, "kinetic_energy": "O 69%, Nb 30%"}, {"frequency_cm-1": 278, "symmetry": "B (∥ c)", "relative_intensity": 0, "raman_active": true, "kinetic_energy": "Nb 52%, O 48%"}, {"frequency_cm-1": 282, "symmetry": "A", "relative_intensity": null, "raman_active": true, "kinetic_energy": "O 50%, Nb 50%"}, {"frequency_cm-1": 288, "symmetry": "A", "relative_intensity": null, "raman_active": true, "kinetic_energy": "O 79%, Nb 21%"}, {"frequency_cm-1": 289, "symmetry": "E (⊥ c)", "relative_intensity": 0, "raman_active": true, "kinetic_energy": "O 65%, Nb 31%"}, {"frequency_cm-1": 303, "symmetry": "E (⊥ c)", "relative_intensity": 5, "raman_active": true, "kinetic_energy": "O 81%, Nb 15%"}, {"frequency_cm-1": 309, "symmetry": "B (∥ c)", "relative_intensity": 0, "raman_active": true, "kinetic_energy": "O 86%"}, {"frequency_cm-1": 318, "symmetry": "A", "relative_intensity": null, "raman_active": true, "kinetic_energy": "O 97%"}, {"frequency_cm-1": 323, "symmetry": "E (⊥ c)", "relative_intensity": 4, "raman_active": true, "kinetic_energy": "O 59%, Nb 40%"}, {"frequency_cm-1": 338, "symmetry": "E (⊥ c)", "relative_intensity": 0, "raman_active": true, "kinetic_energy": "O 86%"}, {"frequency_cm-1": 349, "symmetry": "A", "relative_intensity": null, "raman_active": true, "kinetic_energy": "O 82%, Nb 18%"}, {"frequency_cm-1": 358, "symmetry": "B (∥ c)", "relative_intensity": 0, "raman_active": true, "kinetic_energy": "O 84%, Nb 16%"}, {"frequency_cm-1": 381, "symmetry": "B (∥ c)", "relative_intensity": 0, "raman_active": true, "kinetic_energy": "O 92%"}, {"frequency_cm-1": 402, "symmetry": "E (⊥ c)", "relative_intensity": 7, "raman_active": true, "kinetic_energy": "O 86%"}, {"frequency_cm-1": 410, "symmetry": "B (∥ c)", "relative_intensity": 0, "raman_active": true, "kinetic_energy": "O 69%, Nb 28%"}, {"frequency_cm-1": 414, "symmetry": "A", "relative_intensity": null, "raman_active": true, "kinetic_energy": "O 91%"}, {"frequency_cm-1": 433, "symmetry": "B (∥ c)", "relative_intensity": 2, "raman_active": true, "kinetic_energy": "O 90%"}, {"frequency_cm-1": 445, "symmetry": "E (⊥ c)", "relative_intensity": 3, "raman_active": true, "kinetic_energy": "O 93%", "motion": "stretches Nb–O"}, {"frequency_cm-1": 456, "symmetry": "B (∥ c)", "relative_intensity": 5, "raman_active": true, "kinetic_energy": "O 100%", "motion": "stretches Nb–O"}, {"frequency_cm-1": 457, "symmetry": "A", "relative_intensity": null, "raman_active": true, "kinetic_energy": "O 84%, Nb 16%", "motion": "stretches Nb–O"}, {"frequency_cm-1": 459, "symmetry": "E (⊥ c)", "relative_intensity": 2, "raman_active": true, "kinetic_energy": "O 92%", "motion": "stretches Nb–O"}, {"frequency_cm-1": 470, "symmetry": "A", "relative_intensity": null, "raman_active": true, "kinetic_energy": "O 80%, Nb 20%"}, {"frequency_cm-1": 471, "symmetry": "B (∥ c)", "relative_intensity": 65, "raman_active": true, "kinetic_energy": "O 95%", "motion": "stretches Nb–O"}, {"frequency_cm-1": 480, "symmetry": "E (⊥ c)", "relative_intensity": 14, "raman_active": true, "kinetic_energy": "O 62%, Nb 34%"}, {"frequency_cm-1": 484, "symmetry": "B (∥ c)", "relative_intensity": 10, "raman_active": true, "kinetic_energy": "O 88%"}, {"frequency_cm-1": 484, "symmetry": "A", "relative_intensity": null, "raman_active": true, "kinetic_energy": "O 82%, Nb 18%", "motion": "stretches Nb–O"}, {"frequency_cm-1": 595, "symmetry": "B (∥ c)", "relative_intensity": 0, "raman_active": true, "kinetic_energy": "O 98%", "motion": "stretches Nb–O"}, {"frequency_cm-1": 596, "symmetry": "A", "relative_intensity": null, "raman_active": true, "kinetic_energy": "O 99%", "motion": "stretches Nb–O"}, {"frequency_cm-1": 605, "symmetry": "E (⊥ c)", "relative_intensity": 1, "raman_active": true, "kinetic_energy": "O 99%", "motion": "stretches Nb–O"}, {"frequency_cm-1": 637, "symmetry": "E (⊥ c)", "relative_intensity": 25, "raman_active": true, "kinetic_energy": "O 83%", "motion": "stretches Nb–O"}, {"frequency_cm-1": 645, "symmetry": "A", "relative_intensity": null, "raman_active": true, "kinetic_energy": "O 88%", "motion": "stretches Nb–O"}, {"frequency_cm-1": 656, "symmetry": "B (∥ c)", "relative_intensity": 0, "raman_active": true, "kinetic_energy": "O 80%", "motion": "stretches Nb–O"}, {"frequency_cm-1": 713, "symmetry": "B (∥ c)", "relative_intensity": 3, "raman_active": true, "kinetic_energy": "O 78%, V 18%", "motion": "stretches Nb–O"}, {"frequency_cm-1": 722, "symmetry": "E (⊥ c)", "relative_intensity": 100, "raman_active": true, "kinetic_energy": "O 81%", "motion": "stretches Nb–O"}, {"frequency_cm-1": 839, "symmetry": "E (⊥ c)", "relative_intensity": 21, "raman_active": true, "kinetic_energy": "O 83%", "motion": "stretches Nb–O"}, {"frequency_cm-1": 879, "symmetry": "B (∥ c)", "relative_intensity": 0, "raman_active": true, "kinetic_energy": "O 91%", "motion": "stretches Nb–O"}, {"frequency_cm-1": 905, "symmetry": "A", "relative_intensity": null, "raman_active": true, "kinetic_energy": "O 96%", "motion": "stretches Nb–O"}, {"frequency_cm-1": 933, "symmetry": "A", "relative_intensity": null, "raman_active": true, "kinetic_energy": "O 98%", "motion": "stretches Nb–O"}, {"frequency_cm-1": 990, "symmetry": "B (∥ c)", "relative_intensity": 0, "raman_active": true, "kinetic_energy": "O 90%", "motion": "stretches Nb–O"}, {"frequency_cm-1": 995, "symmetry": "A", "relative_intensity": null, "raman_active": true, "kinetic_energy": "O 93%", "motion": "stretches Nb–O"}, {"frequency_cm-1": 1001, "symmetry": "E (⊥ c)", "relative_intensity": 0, "raman_active": true, "kinetic_energy": "O 90%", "motion": "stretches Nb–O"}]}}, "ground_state": {"method": "r²SCAN", "program": "dft", "energy_above_hull_meV_per_atom": 0, "magnetic_order": "none"}, "notes_on_the_results": {"notes": ["No line or strength counts as a value, since the structure is unstable.", "The Born charges, as means over directions and each element's atoms, are 7.80 for Nb, 4.93 for V and −3.00 for O. A line's dipole needn't follow from the mean Born charges, since their principal values run from 6.46 to 11.04 for Nb, from 3.55 to 5.63 for V and from −8.64 to −0.81 for O.", "An imaginary frequency means that in r²SCAN the crystal would distort along that vibration. Moving the atoms along the vibration at 137i cm⁻¹ would lower the space group to C2."]}, "run_times": {"this_property": ["r²SCAN DFPT Γ-point phonons, permittivity and Born charges with their ground state (35 atoms, 40 k-points, further k-points of its own for the field's response): 2.5 min on 16 vCPUs (AMD EPYC)."]}}